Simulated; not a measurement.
{"formula": "BaPtAuAs2", "space_group": "P4/nmm", "property": "orbital make-up of the electronic states", "method": {"name": "r²SCAN, with Löwdin's projections of the states", "program": "our DFT code", "known_error": "In our tests on 61 crystals, our DFT code and VASP agreed within 0.05 eV on a centre and 1 point on a share nine times in ten, but another choice of orbitals often changes a share by 10 to 60% of itself, and typically moves a centre by 0.1 eV, or by 0.3 for an early metal's d and 0.7 for a metal's p."}, "notes": ["Our DFT code projects the states on free atoms' orbitals, made orthogonal by Löwdin's method, and our own script averages over energy, so counts and shares are approximate.", "A shell's centre is the mean energy of the middle 80% of its filled states, over all its element's atoms, and its marks are the means around their 10% and 90% points. Its count includes its share of the bonds, so a formally empty shell has one too.", "Energies are from the Fermi level, and states are counted down to −12 eV, or −17 for Ba 5p, As 4s and As 4p. A shell may have gaps between its marks, so its centre is a mean and needn't be a level. Weight in a distant band can pull a mark far out, and the centre too.", "Densities of states are of both spins, and are converged to about 5%, except beside narrow peaks and in dips. Those at the Fermi level are averaged over about 0.1 eV, so beside a steep edge they take in its tail.", "The rest of the states lies in shells that aren't named, such as most elements' outer s, or in no orbital, as between the atoms. Most metals' empty p shells aren't projected on, so their neighbours' counts and shares take in part of that weight.", "The empty d shell of Ba is projected on for the shares, and not for the counts.", "The d shell of Ba is wide enough to take in part of the neighbours' states, so its weight at the Fermi level can be too high.", "These states are calculated without spin–orbit coupling, which would split Au 5d, Ba 5p and Pt 5d."], "structure": {"origin_choice": 2, "cell": {"a": 4.621, "c": 10.273}, "sites": [["Ba", "2c", 0.25, 0.25, 0.2539], ["Pt", "2c", 0.25, 0.25, 0.6084], ["Au", "2a", 0.75, 0.25, 0], ["As", "2b", 0.75, 0.25, 0.5], ["As", "2c", 0.25, 0.25, 0.8556]], "relaxed_in": "r²SCAN", "starting_structure": "a calculated one from the Open Quantum Materials Database"}, "values": {"filled_shells": {"Ba 5p": {"electrons_per_atom": 6.0, "centre_eV": -13.29, "lower_mark_eV": -13.7, "upper_mark_eV": -11.6}, "Pt 5d": {"electrons_per_atom": 9.0, "centre_eV": -3.7, "lower_mark_eV": -5.6, "upper_mark_eV": -1.7}, "Au 5d": {"electrons_per_atom": 9.7, "centre_eV": -4.43, "lower_mark_eV": -5.6, "upper_mark_eV": -2.6}, "As 4s": {"electrons_per_atom": 1.8, "centre_eV": -11.12, "lower_mark_eV": -13.1, "upper_mark_eV": -4.5}, "As 4p": {"electrons_per_atom": 3.9, "centre_eV": -3.57, "lower_mark_eV": -6.4, "upper_mark_eV": -0.7}}, "states_at_the_fermi_level_per_eV_per_atom": 0.27, "mean_states_per_eV_per_atom_in_ranges_from_the_fermi_level": {"−1.5 to 0 eV": 0.48, "−0.3 to 0 eV": 0.3, "0 to 0.3 eV": 0.24, "0 to 1.5 eV": 0.27}, "shares_at_the_fermi_level_percent": {"As 4p": 50, "Pt 5d": 19, "Ba 5d": 11, "Au 5d": 7, "As 4s": 4, "the rest": 9}, "states_at_the_fermi_level_per_eV_per_atom_of_its_element": {"Ba 5d": 0.15, "Pt 5d": 0.26, "Au 5d": 0.1, "As 4s": 0.025, "As 4p": 0.34}}, "ground_state": {"method": "r²SCAN", "program": "our DFT code", "energy_above_hull_meV_per_atom": 77, "magnetic_order": "none"}, "notes_on_the_results": {"notes": ["Within 1.5 eV of the Fermi level the density of states, per eV and atom and averaged over about 0.1 eV, is highest (0.61) at −0.80 eV. It stays above half of that from −2.68 to −0.18 eV, which reaches beyond those 1.5 eV. Within 1.5 eV of the Fermi level it is lowest (0.22) at +1.25 eV."]}, "run_times": {"this_property": ["Our DFT code, r²SCAN single point with density of states, 2 runs (10 atoms, 256 k-points, 1,372-point k-mesh for the density of states): 21 to 31 s each on 16 vCPUs (AMD EPYC).", "Of these, the runs added for the analysis of the shells (methods run: r²SCAN) used 5.6 vCPU-minutes.", "Of these, the runs added for the analysis of the Fermi level (methods run: r²SCAN) used 8.3 vCPU-minutes.", "A calculation may also rest on runs that weren't added for it."]}}